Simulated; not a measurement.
{"material": "GaN with Mg on 4.17% of the cation sites and Ge on 4.17% of the cation sites, stress-free", "series": ["GaN with 2 Mg on cation sites and 2 X on cation sites, in a cell of 48 formula units, stress-free: the element X changes", "GaN with 2 X on cation sites and 2 Ge on cation sites, in a cell of 48 formula units, stress-free: the element X changes", "GaN with n Mg on cation sites and n Ge on cation sites, in a cell of 48 formula units, stress-free: the number n changes"], "method": "Plane-wave PAW DFT in our DFT code, with static nuclei, in a neutral periodic cell of 48 formula units, Ga44Mg2Ge2N48. Structures were searched with the learned potential PET-MAD, which also proposed the steps, and relaxed on r²SCAN+rVV10's forces at the k-point (¼, ¼, ¼). Values in r²SCAN, PBEsol and LDA are each relaxed again in that functional, on its own lattice, and HSE06's are single points on the r²SCAN+rVV10 structures. Energies, gaps and charges are taken on four k-points that include Γ, after a search for lower electronic states, which also tries spin in the main method, and in the others if the gap is narrow. A gap is between the last filled and the first empty level there, a defect's included. The smooth cutoff is centred at 570 eV, or 510 eV in HSE06. The cell's size and c/a are free, and it keeps its hexagonal shape. The cations are in one fixed quasi-random arrangement. Coordinations are Hoppe's effective ones, with their weighted bond lengths. The dopants' and vacancies' sites aren't searched again in the reversed state, so it can differ in energy. Uniform reversal is a climbing elastic band on which the columns of atoms along c are held in step. The atoms are otherwise free. A barrier is its top over the starting state. That top wasn't tested for a second unstable direction, so a lower way may lie beside it. The polarisation is half the charge that a reversal moves along c, by Berry phases. Those phases, and the images' and the reversed state's energies, are at (¼, ¼, ¼). The steepest slope is the field along c at which the band's own path would run downhill throughout. Nothing is relaxed in a field, so it only estimates the intrinsic coercive field. Real films switch by nuclei and moving walls, at lower fields. The free path holds no atoms, and its barrier depends on the cell's size. It was searched with PET-MAD, on which its way between the saddles rests. The other methods have only the saddle that is highest in the main one.", "known_errors": ["The checks against measurements give mean differences, for r²SCAN+rVV10 unless another method is named. Our marks were set beforehand. A value's is in brackets, and changes between compositions or stresses have to be within 50% of their size, with 80% going the right way.", "The polarisation, against the remanent one of AlScN, AlBN, AlYN, AlGdN, GaScN and ZnMgO films: 7% off on 15 values (mark 10%); the changes are 37% off; 6 of 6 go the right way. This met our marks.", "The steepest slope of a uniform reversal's energy against its polarisation, in stress-free cells, against alloy films' coercive fields: 4.0 times as large on 9 values (mark 50%). This missed our marks. In clamped AlScN it's 6 times. Films switch by nuclei and moving walls.", "That slope's relative changes, against those of coercive fields: the changes are 39% off; 12 of 14 go the right way. This met our marks.", "Barriers have no measured values. Other dopants weren't checked, nor the effects of vacancies.", "VASP's r²SCAN+rVV10 differs by 1% on 6 barriers (of 228 meV per formula unit on average).", "In undoped crystals, on 24 barriers (of 409 meV per formula unit on average), the differences from the RPA are 3% for r²SCAN+rVV10, 4% for r²SCAN, 8% for PBEsol, 4% for LDA and 2% for HSE06.", "The free path is searched twice, the second time harder, and the lower sound one is kept. ", "Our DFT code warns that the Berry phases' mesh is coarse, but 2×2×4 k-points changed 7 polarisations by 0.2% at most.", "Another quasi-random arrangement of the dopants changed 12 uniform barriers by 4% on average, and 19 meV per formula unit at most."], "starting_state": {"r²SCAN+rVV10": {"a_A": 3.181, "c_A": 5.177, "c_over_a": 1.628, "mean_u": 0.377, "least_and_most_buckling_of_a_column_A": [0.58, 0.68], "volume_per_cation_site_A3": 22.69, "by_element": {"Ga": {"coordination": 4.0, "bond_A": 1.944, "bader_charge_e": 1.67}, "Mg": {"coordination": 4.0, "bond_A": 2.036, "bader_charge_e": 1.7}, "Ge": {"coordination": 4.0, "bond_A": 1.878, "bader_charge_e": 2.07}, "N": {"coordination": 4.0, "bond_A": 1.943, "bader_charge_e": -1.69}}}, "gap_eV": {"r²SCAN+rVV10": 2.28, "HSE06": 3.18}}, "uniform_reversal": {"by the layered hexagonal structure": {"motion": "Each buckled layer flattens, and buckles the other way.", "barrier_meV_per_formula_unit": {"r²SCAN+rVV10": 469.0, "r²SCAN": 475.3, "PBEsol": 446.3, "LDA": 463.2, "HSE06": 470.7}, "polarisation_uC_per_cm2": {"r²SCAN+rVV10": 133.7, "r²SCAN": 133.1, "PBEsol": 133.3, "LDA": 136.1}, "steepest_slope_as_a_field_there_and_back_MV_per_cm": {"r²SCAN+rVV10": [41.2, 41.4], "r²SCAN": [40.2, 40.4], "PBEsol": [39.6, 39.6], "LDA": [41.3, 41.3]}, "reversed_state's_energy_meV_per_formula_unit": {"r²SCAN+rVV10": 0.5, "r²SCAN": 0.5, "PBEsol": 0.5, "LDA": 0.5}, "r²SCAN+rVV10": {"anions'_mean_travel_against_the_cations_A": 1.274, "effective_charge_of_an_anion_over_that_travel_e": -2.97, "images": {"charge_switched_uC_per_cm2": [0.0, 6.6, 17.6, 35.1, 61.1, 94.7, 133.3, 172.4, 206.6, 232.7, 250.1, 260.8, 267.5], "energy_meV_per_formula_unit": [0.0, 24.2, 87.9, 182.6, 304.4, 420.6, 469.7, 419.9, 302.6, 181.5, 87.9, 24.8, 0.5], "largest_force_left_eV_per_A": 0.07}}, "top": {"r²SCAN+rVV10": {"a_A": 3.31, "c_A": 4.675, "c_over_a": 1.412, "mean_u": 0.4999, "least_and_most_buckling_of_a_column_A": [0.0, 0.0], "volume_per_cation_site_A3": 22.17, "by_element": {"Ga": {"coordination": 3.5, "bond_A": 1.94, "bader_charge_e": 1.71}, "Mg": {"coordination": 4.1, "bond_A": 2.061, "bader_charge_e": 1.71}, "Ge": {"coordination": 4.1, "bond_A": 1.914, "bader_charge_e": 2.11}, "N": {"coordination": 3.6, "bond_A": 1.942, "bader_charge_e": -1.72}}}, "gap_eV": {"r²SCAN+rVV10": 1.81, "HSE06": 2.65}}}}, "lowest_free_path_found": {"search": "PET-MAD relaxed 10 paths, towards 1 reversed state. The one that was kept, by its r²SCAN+rVV10 top, began as the route by the layered hexagonal structure, taken by single columns. It has 22 high summits in PET-MAD, of which r²SCAN+rVV10 refined 1.", "barrier_meV_per_formula_unit": {"r²SCAN+rVV10": 116.5, "r²SCAN": 110.3, "PBEsol": 108.2, "LDA": 115.8, "HSE06": 106.9}, "r²SCAN+rVV10": {"barrier_eV_per_cell": 5.59, "barrier_over_the_lowest_uniform_one": 0.25, "columns_at_the_top": {"under a fifth of the way": 8, "on their way": 1, "over four fifths of the way": 15}}, "top": {"r²SCAN+rVV10": {"a_A": 3.193, "c_A": 5.269, "c_over_a": 1.65, "mean_u": 0.5399, "least_and_most_buckling_of_a_column_A": [-0.7, 0.73], "volume_per_cation_site_A3": 23.26, "by_element": {"Ga": {"coordination": 3.9, "bond_A": 1.941, "bader_charge_e": 1.67}, "Mg": {"coordination": 4.0, "bond_A": 2.039, "bader_charge_e": 1.7}, "Ge": {"coordination": 3.9, "bond_A": 1.885, "bader_charge_e": 2.08}, "N": {"coordination": 3.9, "bond_A": 1.941, "bader_charge_e": -1.69}}}, "gap_eV": {"r²SCAN+rVV10": 2.23, "HSE06": 3.11}}}, "changes": {"from": "GaN, stress-free", "the barrier to uniform reversal by the layered hexagonal structure, in meV per formula unit": {"r²SCAN+rVV10": -21.2, "r²SCAN": -20.1, "PBEsol": -21.8, "LDA": -23.8, "HSE06": -19.0, "methods_agree_on_the_sign": "yes"}, "the barrier on the lowest free path found, in meV per formula unit": {"r²SCAN+rVV10": -9.7, "r²SCAN": -9.7, "PBEsol": -10.3, "LDA": -10.8, "HSE06": -9.5, "methods_agree_on_the_sign": "yes"}, "the polarisation that reverses by the layered hexagonal structure, in μC/cm²": {"r²SCAN+rVV10": -0.5, "r²SCAN": -0.4, "PBEsol": -0.4, "LDA": -0.5, "methods_agree_on_the_sign": "yes"}}, "r²SCAN+rVV10_structure_at_the_top_by_the_layered_hexagonal_structure": {"cell_A": [[9.929, 0.0, 0.0], [0.0, 11.465, 0.0], [0.0, 0.0, 9.35]], "fractional_positions": {"Ga": "0.0023 0.9998 0.9714; 0.1693 0.2479 0.9709; 0.9998 0.1673 0.2181; 0.1678 0.4164 0.2153; 0.9990 0.0002 0.4671; 0.1670 0.2523 0.4676; 0.0002 0.1674 0.7205; 0.1642 0.4160 0.7230; 0.9995 0.4998 0.9709; 0.1658 0.7526 0.9707; 0.9999 0.6654 0.2179; 0.1678 0.9173 0.2294; 0.9985 0.4997 0.4677; 0.1636 0.7479 0.4679; 0.0006 0.6658 0.7206; 0.1661 0.9175 0.7091; 0.3333 0.9998 0.9707; 0.4980 0.2485 0.9579; 0.3360 0.1672 0.2294; 0.4998 0.4168 0.2157; 0.5000 0.2529 0.4806; 0.3326 0.1632 0.7094; 0.3341 0.4999 0.9604; 0.5001 0.7520 0.9663; 0.3335 0.6647 0.2157; 0.5001 0.9167 0.2294; 0.5026 0.7474 0.4723; 0.3303 0.6689 0.7226; 0.4995 0.9175 0.7092; 0.6646 0.9993 0.9704; 0.8327 0.2488 0.9706; 0.6641 0.1679 0.2183; 0.8317 0.4169 0.2178; 0.6680 0.9996 0.4682; 0.8328 0.2487 0.4679; 0.6671 0.1638 0.7201; 0.8359 0.4159 0.7208; 0.6665 0.4999 0.9563; 0.8342 0.7515 0.9677; 0.8322 0.9179 0.2178; 0.6675 0.5001 0.4822; 0.8343 0.7515 0.4708; 0.6697 0.6693 0.7203; 0.8347 0.9188 0.7207", "Mg": "0.3334 0.9999 0.4678; 0.4997 0.4166 0.7228", "Ge": "0.3331 0.5006 0.4782; 0.6667 0.6647 0.2180", "N": "0.9995 0.0000 0.2184; 0.1668 0.2504 0.2184; 0.0007 0.1677 0.4682; 0.1686 0.4207 0.4675; 0.0001 0.0012 0.7200; 0.1667 0.2505 0.7200; 0.0003 0.1672 0.9702; 0.1687 0.4176 0.9703; 0.9999 0.4991 0.2176; 0.1672 0.7487 0.2188; 0.9976 0.6648 0.4680; 0.1590 0.9115 0.4671; 0.0000 0.4998 0.7209; 0.1649 0.7510 0.7197; 0.9997 0.6668 0.9704; 0.1669 0.9166 0.9713; 0.3346 0.9996 0.2183; 0.5009 0.2525 0.2194; 0.3332 0.1750 0.4680; 0.4976 0.4218 0.4695; 0.3324 0.9975 0.7204; 0.5003 0.2425 0.7191; 0.3335 0.1658 0.9708; 0.4986 0.4179 0.9692; 0.3335 0.4997 0.2363; 0.5037 0.7464 0.2189; 0.3336 0.6639 0.4681; 0.5076 0.9106 0.4691; 0.3247 0.5045 0.7023; 0.5016 0.7480 0.7195; 0.3334 0.6655 0.9696; 0.4996 0.9157 0.9696; 0.6660 0.0006 0.2183; 0.8323 0.2505 0.2188; 0.6659 0.1668 0.4686; 0.8326 0.4157 0.4673; 0.6679 0.9978 0.7202; 0.8330 0.2499 0.7196; 0.6662 0.1663 0.9697; 0.8326 0.4163 0.9712; 0.6660 0.5034 0.2185; 0.8294 0.7477 0.2186; 0.6693 0.6651 0.4526; 0.8336 0.9167 0.4663; 0.6751 0.5062 0.7203; 0.8341 0.7516 0.7198; 0.6670 0.6669 0.9855; 0.8337 0.9170 0.9721"}}, "run_times": ["one route's r²SCAN+rVV10 relaxations and elastic bands in our DFT code, with starts and steps from PET-MAD (96 atoms): 843 s on 8 vCPUs (AMD EPYC 9755).", "a search for paths with PET-MAD, and its r²SCAN+rVV10 saddles in our DFT code, 2 runs (96 atoms): 2,254 to 6,021 s each on 16 vCPUs (AMD EPYC 9755, Intel Xeon Platinum 8488C).", "r²SCAN+rVV10 single points in our DFT code, with a search for lower electronic states and Bader charges (96 atoms): 818 s on 8 vCPUs (AMD EPYC 9755).", "the phases, bands and saddle relaxed again in r²SCAN, in our DFT code, with steps from PET-MAD (96 atoms): 757 s on 8 vCPUs (AMD EPYC 9755).", "r²SCAN single points in our DFT code, with a search for lower electronic states (96 atoms): 141 s on 8 vCPUs (AMD EPYC 9755).", "the phases, bands and saddle relaxed again in PBEsol, in our DFT code, with steps from PET-MAD (96 atoms): 425 s on 8 vCPUs (AMD EPYC 9755).", "PBEsol single points in our DFT code, with a search for lower electronic states (96 atoms): 254 s on 8 vCPUs (AMD EPYC 9755).", "the phases, bands and saddle relaxed again in LDA, in our DFT code, with steps from PET-MAD (96 atoms): 404 s on 8 vCPUs (AMD EPYC 9755).", "LDA single points in our DFT code, with a search for lower electronic states (96 atoms): 200 s on 8 vCPUs (AMD EPYC 9755).", "HSE06 single points in our DFT code, with a search for lower electronic states (96 atoms): 56 s on one H100.", "r²SCAN+rVV10 single points in our DFT code, with a search for lower electronic states and Berry phases (96 atoms): 236 s on 8 vCPUs (AMD EPYC 9755).", "r²SCAN single points in our DFT code, with a search for lower electronic states and Berry phases (96 atoms): 269 s on 8 vCPUs (AMD EPYC 9755).", "PBEsol single points in our DFT code, with a search for lower electronic states and Berry phases (96 atoms): 197 s on 8 vCPUs (AMD EPYC 9755).", "LDA single points in our DFT code, with a search for lower electronic states and Berry phases (96 atoms): 147 s on 8 vCPUs (AMD EPYC 9755)."]}